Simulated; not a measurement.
{"formula": "ScIn(AsO4)2", "space_group": "I-4m2", "property": "lattice thermal conductivity", "of": {"temperature_K": 300}, "method": {"name": "the phonons' Boltzmann equation with three-phonon, four-phonon and isotope scattering, and wave-like tunnelling between branches, on forces from r²SCAN", "program": "The DFT code, phono3py 4.13 and FourPhonon 1.3, with our own scripts for the force constants", "known_error": "In our test of r²SCAN near 300 K on 44 crystals that are bonded in three dimensions, it lay typically 13% above single crystals' measured values and 50% above polycrystals', and one in ten was off by a factor of 2."}, "notes": ["The crystal is taken as perfectly ordered, and any mixing of its elements on one kind of site, as in a solid solution, would usually lower the conductivity, and greatly if their masses differ widely.", "The conductivity is a mean over directions, for the perfect lattice as it is at 0 K, whether or not that survives to this temperature.", "The force constants were fitted to the forces in 118 randomly displaced supercells, with Born charges found by perturbation theory with r²SCAN.", "The strongest bonds set the cubic forces' share, which says little of a loosely held atom.", "The carriers' medians are weighted by the heat that each mode carries, and that of the free path needn't be the product of the other two. These medians follow whichever modes still carry the heat, so more scattering can raise them.", "Branches are counted from the lowest at each wavevector.", "The phonons' mesh has 686 wavevectors, and a listed mode's share of the heat is that of all its equivalent wavevectors together. The modes nearest Γ also stand for the longer waves that the mesh misses, so their shares, and those of the lowest frequencies, depend on the mesh.", "Tunnelling between branches is in the conductivity, and is left out of the shares of the heat and of the medians.", "An element's sites are numbered in the order in which the structure lists them.", "Wavevectors q are in the reciprocal axes of the conventional cell.", "The remaining notes are on the crystal's structure and ground state.", "The gap in r²SCAN is typically 20 to 30% too narrow, by our tests."], "structure": {"cell": {"a": 6.783, "c": 6.158}, "sites": [["Sc", "2a", 0, 0, 0], ["In", "2c", 0, 0.5, 0.25], ["As", "2b", 0, 0, 0.5], ["As", "2d", 0, 0.5, 0.75], ["O", "8i", 0.1831, 0, 0.6855], ["O", "8i", 0.3123, 0, 0.0701]], "relaxed_in": "r²SCAN", "starting_structure": "a calculated one from the Alexandria database"}, "values": {"conductivity_W_per_m_K": 6.7, "conductivity_by_axis_W_per_m_K": {"a": 6.3, "b": 6.3, "c": 7.4}, "isotopically_pure_conductivity_W_per_m_K": 6.7, "conductivity_in_100_nm_grains_W_per_m_K": 4.9, "conductivity_by_axis_within_one_100_nm_grain_W_per_m_K": {"a": 4.5, "b": 4.5, "c": 5.5}, "frequency_below_which_heat_is_carried_in_100_nm_grains_cm-1": {"50%": 94, "90%": 239}, "percent_of_heat_by_the_lowest_three_branches_in_100_nm_grains": 66, "lattice_thermal_diffusivity_mm2_per_s": 2.6, "isochoric_heat_capacity_MJ_per_m3_K": 2.56, "heat_carriers": {"median_free_path_nm": 26, "median_speed_km_per_s": 3.4, "median_lifetime_ps": 6.9, "percent_of_heat_capacity_that_carries_half_the_heat": 1.2}, "frequency_below_which_heat_is_carried_cm-1": {"50%": 78, "90%": 205}, "percent_of_heat_by_frequency_cm-1": {"0 to 50": 24, "50 to 100": 42, "100 to 150": 15, "150 to 200": 9, "200 to 250": 4, "250 to 300": 2, "over 300": 4}, "percent_of_heat_by_branch": {"1": 32, "2": 22, "3": 22, "4": 3, "5": 2, "6": 2, "7 to 36": 18}, "modes_that_carry_the_most_heat": [{"branch": 1, "at": "q = (1/7, 0, 0)", "equivalent_wavevectors": 4, "frequency_cm-1": 17, "speed_km_per_s": 2.4, "lifetime_ps": 170, "percent_of_heat": 4.7}, {"branch": 3, "at": "q = (1/7, 0, 1/7)", "equivalent_wavevectors": 8, "frequency_cm-1": 78, "speed_km_per_s": 7.2, "lifetime_ps": 9.9, "percent_of_heat": 4.5}, {"branch": 2, "at": "q = (1/7, 0, 0)", "equivalent_wavevectors": 4, "frequency_cm-1": 28, "speed_km_per_s": 3.9, "lifetime_ps": 45, "percent_of_heat": 3.3}, {"branch": 3, "at": "q = (1/7, 0, 0)", "equivalent_wavevectors": 4, "frequency_cm-1": 49, "speed_km_per_s": 6.8, "lifetime_ps": 14, "percent_of_heat": 3.1}, {"branch": 3, "at": "q = (0, 0, 1/7)", "equivalent_wavevectors": 2, "frequency_cm-1": 64, "speed_km_per_s": 8.1, "lifetime_ps": 16, "percent_of_heat": 2.8}, {"branch": 1, "at": "q = (1/7, 0, 1/7)", "equivalent_wavevectors": 8, "frequency_cm-1": 34, "speed_km_per_s": 3.4, "lifetime_ps": 27, "percent_of_heat": 2.7}, {"branch": 3, "at": "q = (1/7, 1/7, 1/7)", "equivalent_wavevectors": 8, "frequency_cm-1": 87, "speed_km_per_s": 6.7, "lifetime_ps": 7.8, "percent_of_heat": 2.7}, {"branch": 2, "at": "q = (1/7, 0, 1/7)", "equivalent_wavevectors": 8, "frequency_cm-1": 44, "speed_km_per_s": 4.2, "lifetime_ps": 14, "percent_of_heat": 2.1}], "heat_capacity_weighted_anharmonic_linewidth_percent_of_frequency": 2.0, "cubic_forces_at_classical_thermal_displacements_percent_of_harmonic": 14, "four_phonon_percent_of_heat_carrying_phonons_scattering": 6, "tunnelling_percent_of_conductivity": 6}, "ground_state": {"method": "r²SCAN", "program": "dft", "energy_above_hull_meV_per_atom": 15, "magnetic_order": "none"}, "notes_on_the_results": {"notes": ["The conductivity would be 6% higher without four-phonon scattering, and 1% higher in the relaxation-time approximation.", "Our own correction for the longest sound waves, which phono3py's mesh samples poorly, gives 13% of the conductivity.", "The grains' walls are taken to scatter every phonon. The conductivity in grains includes 0.42 W/(m K) of tunnelling, which was calculated again with the walls' scattering added to the modes' widths. The values by axis within one grain include tunnelling.", "Tunnelling isn't calculated again for the mean values without four-phonon scattering and with one isotope of each element, but is held at 0.42 W/(m K).", "By the fitted force constants, the lowest optical mode at Γ is 90 cm⁻¹, moving the atoms mostly perpendicular to c, with 100% of its kinetic energy on O (51% on O1 and 49% on O2); and the lowest mode of the waves that double the cell, at the zone-boundary point q = (0, 0, 1), is 80 cm⁻¹, moving the atoms mostly perpendicular to c, with 41% of its kinetic energy on In, 31% on As (20% on As1 and 12% on As2) and 20% on O (11% on O1). A mode can be low because its atoms are heavy, so these shares needn't show which atom is held most loosely.", "A separate calculation of its harmonic spectrum, by frozen waves, found no imaginary mode at its own wavevectors."]}, "run_times": {"this_property": ["Drawing of randomly displaced supercells: 2 s on 4 vCPUs (Intel Xeon).", "r²SCAN single point, 72 runs: from 10 s (48 atoms, 4 k-points) to 28 s (60 atoms, 6 k-points) on 4 vCPUs (AMD EPYC), summing to 22 min.", "r²SCAN single point, 50 runs: from 5 s (60 atoms, 2×2×2 k-mesh) to 13 s (60 atoms, 9 k-points) on 16 vCPUs (AMD EPYC), summing to 8.3 min.", "r²SCAN DFPT permittivity and Born charges with their ground state (12 atoms, 4×4×4 k-mesh, further k-points of its own for the field's response): 23 s on 4 vCPUs (AMD EPYC).", "phono3py and FourPhonon, phonon Boltzmann transport with three-phonon scattering and randomly sampled four-phonon processes, after a fit of force constants to given forces (12 atoms, 686 three-phonon q-points): 3.4 min on 16 vCPUs (AMD EPYC).", "Together these used 4.7 vCPU-hours."]}}